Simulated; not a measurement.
{"conductor": "Ir (fcc)", "boundary": "Σ57 (871)[-111] symmetric tilt boundary", "disorientation_deg": 13.2, "series": ["The resistance of grain boundaries in Ir (fcc): symmetric tilt about [-111]", "The resistance of the Σ57 (871)[-111] symmetric tilt boundary in cubic conductors"], "method": "Landauer transmission at zero bias between two semi-infinite perfect crystals, from plane-wave PAW DFT in our DFT code, in r²SCAN, PBEsol, LAK (the meta-GGA of Lebeda, Aschebrock and Kümmel) and PBEsol+SOC (with spin–orbit coupling), all on one structure. The junction's potential comes from a slab of 298 atoms, with about 15 Å or more of each crystal, k-points that span 38 Å or more, a Gaussian smearing of 0.1 eV and no search for lower electronic states. Each crystal's potential comes from a bulk run of its own. The plane waves fade out smoothly around 570 eV in r²SCAN, 330 eV in PBEsol, 570 eV in LAK and 330 eV in PBEsol+SOC. The conductance per area, G, is averaged over the electrons' energies at 300 K, with the atoms at rest, and is summed over 188 inequivalent k-points in r²SCAN, which the program refined. With G₁ and G₂ the perfect crystals' ballistic conductances, the specific resistance is 1/G − (1/G₁ + 1/G₂)/2, a formula that takes the arriving electrons' directions to be randomised. 1 fΩ m² is 10⁻¹⁵ Ω m². In r²SCAN, PBEsol, LAK and PBEsol+SOC we left out the program's second self-consistent run, at 300 K and on refined k-points.", "structure_found_by": "The clean boundary is flat, ordered and at 0 K. 1,231 trials on interatomic potentials, ranked by the learned potential PET-MAD, proposed its forms. r²SCAN relaxed the best in a periodic bicrystal, whose boundaries are about 12 Å apart, and this is the lowest that ended soundly, or the simplest that ties with it. It was then set between two perfect crystals at r²SCAN's lattice, which were held at the offset of that bicrystal's grains, and r²SCAN relaxed the 24 Å between them again, in a slab with about 7 Å or more of each.", "tests": "On 15 ordered grain boundaries in 11 conductors, 25 Å of each crystal in the slab changed the resistance by at most 0.5%. Relaxing a region about 10 Å thicker around each of those boundaries changed its resistance by at most 2%. As a second code, SIESTA with TBtrans repeated 200 of our smaller ordered boundaries in PBEsol, on the same structures and by the same formula. Of those, 95 had a guest, and 183 were drawn at random. It gave no result on 2 more. Our DFT code's whole resistance differed from SIESTA's by a median 1.3%, and by at most 20%.", "lab_check": "This method missed its lab check. As a share of what measured polycrystals show for each boundary crossed, which is itself uncertain by up to twofold, the median resistance of clean coincidence boundaries was about 90% in Al, 20% in Cu and 20% in Ni. Against less certain measurements it was about 50% in Au and 80% in Mo. Aluminium's coherent twin resisted 9 times as much as in its one measurement, in each of two programs. Earlier studies by this method missed too, as real boundaries in bulk metals resisted more than the calculated ones.", "results": {"r²SCAN": {"specific_resistance_fOhm_m2": 0.366, "conductance_per_fOhm_m2": 1.16, "perfect_crystal's_ballistic_conductance_per_fOhm_m2": 2.02, "percent_of_channels_reflected": 42.5, "program's_estimate_of_the_k_sum's_error_in_the_conductance_percent": 0.9}, "PBEsol": {"specific_resistance_fOhm_m2": 0.361, "conductance_per_fOhm_m2": 1.171, "perfect_crystal's_ballistic_conductance_per_fOhm_m2": 2.03, "percent_of_channels_reflected": 42.3, "program's_estimate_of_the_k_sum's_error_in_the_conductance_percent": 0.9}, "LAK": {"specific_resistance_fOhm_m2": 0.38, "conductance_per_fOhm_m2": 1.131, "perfect_crystal's_ballistic_conductance_per_fOhm_m2": 1.98, "percent_of_channels_reflected": 43.0, "program's_estimate_of_the_k_sum's_error_in_the_conductance_percent": 0.9}, "PBEsol+SOC": {"specific_resistance_fOhm_m2": 0.396, "conductance_per_fOhm_m2": 1.092, "perfect_crystal's_ballistic_conductance_per_fOhm_m2": 1.92, "percent_of_channels_reflected": 43.3, "program's_estimate_of_the_k_sum's_error_in_the_conductance_percent": 0.8}}, "range_across_methods_as_percent_of_their_mean": 9.3, "resistivity_that_one_such_boundary_across_a_line_every_10_nm_would_add_uOhm_cm": {"r²SCAN": 3.66, "PBEsol": 3.61, "LAK": 3.8, "PBEsol+SOC": 3.96}, "copper_calculated_likewise": {"boundary": "Σ57 (871)[-111] symmetric tilt boundary", "specific_resistance_fOhm_m2": {"r²SCAN": 0.0641, "PBEsol": 0.0639, "LAK": 0.0653}, "this_boundary's_over_that": {"r²SCAN": 5.7, "PBEsol": 5.6, "LAK": 5.8}}, "the_boundary": {"about": "In r²SCAN, for the clean boundary in the periodic bicrystal. A bond joins atoms within 3.28 Å. An atom is disturbed if its neighbours lie, as a root mean square, over a tenth of the shortest bond from their places in either grain.", "lattice_constants_A": [3.845, 3.845, 3.845], "energy_J_m2": 1.63, "excess_volume_A3_per_A2": 0.3, "repeat's_area_A2": 78.9, "the_boundary's_plane_is": "a mirror", "disturbed_atoms_per_nm2": 25.3, "net_bonds_missing_per_nm2": 15.2, "shortest_distances_A": {"bicrystal": {"Ir–Ir": 2.48}, "bulk": {"Ir–Ir": 2.72}}}, "its_electrons": {"method": "r²SCAN", "percent_reflected_at_0.15_eV_below_the_Fermi_level_at_it_and_0.15_eV_above": [43, 43, 42], "least_and_most_Bader_charge_e": {"between_the_crystals": {"Ir": [-0.03, 0.02]}, "in_the_lower_crystal": {"Ir": 0.0}}}, "structure": {"repeat_in_the_plane_A": [[6.6597, 0.0, 0.0], [0.0, 11.851, 0.0]], "lower_crystal": {"fills_the_heights_below_A": 0.151, "vectors_A": [[-6.6597, 0.0, 0.0], [0.0, -11.851, 0.0], [-2.2199, 1.5593, 0.1801]], "atoms_A": [["Ir", 1.11, 11.071, 6.003]]}, "atoms_between_A": [["Ir", 5.55, 8.578, 0.23], ["Ir", 3.329, 10.14, 0.409], ["Ir", 1.112, 11.701, 0.599], ["Ir", 5.552, 1.405, 0.786], ["Ir", 3.328, 2.962, 0.968], ["Ir", 1.104, 4.521, 1.146], ["Ir", 5.543, 6.078, 1.324], ["Ir", 3.327, 7.64, 1.49], ["Ir", 1.11, 9.204, 1.665], ["Ir", 5.553, 10.766, 1.847], ["Ir", 3.333, 0.473, 2.045], ["Ir", 1.111, 2.027, 2.237], ["Ir", 5.546, 3.583, 2.413], ["Ir", 3.321, 5.142, 2.585], ["Ir", 1.102, 6.705, 2.75], ["Ir", 5.545, 8.267, 2.915], ["Ir", 3.333, 9.832, 3.093], ["Ir", 1.117, 11.39, 3.306], ["Ir", 5.554, 1.096, 3.503], ["Ir", 3.328, 2.649, 3.686], ["Ir", 1.104, 4.203, 3.86], ["Ir", 5.542, 5.764, 4.025], ["Ir", 3.32, 7.324, 4.177], ["Ir", 1.106, 8.89, 4.344], ["Ir", 5.552, 10.455, 4.526], ["Ir", 3.338, 0.164, 4.76], ["Ir", 1.114, 1.719, 4.967], ["Ir", 5.548, 3.268, 5.141], ["Ir", 3.324, 4.827, 5.297], ["Ir", 1.097, 6.385, 5.446], ["Ir", 5.537, 7.953, 5.592], ["Ir", 3.325, 9.523, 5.755], ["Ir", 1.116, 11.091, 5.994], ["Ir", 5.561, 0.794, 6.221], ["Ir", 3.333, 2.341, 6.412], ["Ir", 1.106, 3.899, 6.587], ["Ir", 5.535, 5.448, 6.725], ["Ir", 3.314, 7.013, 6.852], ["Ir", 1.105, 8.591, 7.0], ["Ir", 5.562, 10.156, 7.179], ["Ir", 3.344, 11.727, 7.469], ["Ir", 1.117, 1.42, 7.707], ["Ir", 5.553, 2.966, 7.876], ["Ir", 3.317, 4.506, 8.026], ["Ir", 1.099, 6.058, 8.143], ["Ir", 5.545, 7.643, 8.245], ["Ir", 3.303, 9.225, 8.392], ["Ir", 1.106, 10.783, 8.71], ["Ir", 5.557, 0.491, 8.996], ["Ir", 3.338, 2.041, 9.159], ["Ir", 1.105, 3.568, 9.368], ["Ir", 5.541, 5.112, 9.458], ["Ir", 3.33, 6.695, 9.528], ["Ir", 1.105, 8.277, 9.611], ["Ir", 5.502, 9.839, 9.739], ["Ir", 3.322, 11.431, 10.188], ["Ir", 1.124, 1.096, 10.454], ["Ir", 5.527, 2.633, 10.682], ["Ir", 3.327, 4.184, 10.807], ["Ir", 1.104, 5.795, 10.846], ["Ir", 5.552, 7.386, 10.88], ["Ir", 3.337, 8.944, 10.954], ["Ir", 5.879, 9.783, 12.186], ["Ir", 5.839, 0.455, 12.186], ["Ir", 3.29, 1.494, 12.186], ["Ir", 5.56, 4.912, 12.186], ["Ir", 1.126, 3.318, 12.186], ["Ir", 3.341, 6.526, 12.186], ["Ir", 1.151, 8.151, 12.186], ["Ir", 1.635, 10.922, 12.186], ["Ir", 3.337, 8.944, 13.419], ["Ir", 5.552, 7.386, 13.492], ["Ir", 1.104, 5.795, 13.526], ["Ir", 3.327, 4.184, 13.565], ["Ir", 5.527, 2.633, 13.691], ["Ir", 1.124, 1.096, 13.919], ["Ir", 3.322, 11.431, 14.184], ["Ir", 5.502, 9.839, 14.633], ["Ir", 1.105, 8.277, 14.761], ["Ir", 3.33, 6.695, 14.844], ["Ir", 5.541, 5.112, 14.914], ["Ir", 1.105, 3.568, 15.004], ["Ir", 3.338, 2.041, 15.213], ["Ir", 5.557, 0.491, 15.376], ["Ir", 1.106, 10.783, 15.662], ["Ir", 3.303, 9.225, 15.981], ["Ir", 5.545, 7.643, 16.127], ["Ir", 1.099, 6.058, 16.229], ["Ir", 3.317, 4.506, 16.346], ["Ir", 5.553, 2.966, 16.496], ["Ir", 1.117, 1.42, 16.665], ["Ir", 3.344, 11.727, 16.904], ["Ir", 5.562, 10.156, 17.194], ["Ir", 1.105, 8.591, 17.372], ["Ir", 3.314, 7.013, 17.52], ["Ir", 5.535, 5.448, 17.647], ["Ir", 1.106, 3.899, 17.786], ["Ir", 3.333, 2.341, 17.961], ["Ir", 5.561, 0.794, 18.151], ["Ir", 1.116, 11.091, 18.378], ["Ir", 3.325, 9.523, 18.617], ["Ir", 5.537, 7.953, 18.78], ["Ir", 1.097, 6.385, 18.927], ["Ir", 3.324, 4.827, 19.076], ["Ir", 5.548, 3.268, 19.231], ["Ir", 1.114, 1.719, 19.405], ["Ir", 3.338, 0.164, 19.612], ["Ir", 5.552, 10.455, 19.847], ["Ir", 1.106, 8.89, 20.028], ["Ir", 3.32, 7.324, 20.195], ["Ir", 5.542, 5.764, 20.348], ["Ir", 1.104, 4.203, 20.512], ["Ir", 3.328, 2.649, 20.687], ["Ir", 5.554, 1.096, 20.87], ["Ir", 1.117, 11.39, 21.067], ["Ir", 3.333, 9.832, 21.28], ["Ir", 5.545, 8.267, 21.458], ["Ir", 1.102, 6.705, 21.622], ["Ir", 3.321, 5.142, 21.787], ["Ir", 5.546, 3.583, 21.959], ["Ir", 1.111, 2.027, 22.135], ["Ir", 3.333, 0.473, 22.327], ["Ir", 5.553, 10.766, 22.526], ["Ir", 1.11, 9.204, 22.707], ["Ir", 3.327, 7.64, 22.883], ["Ir", 5.543, 6.078, 23.048], ["Ir", 1.104, 4.521, 23.227], ["Ir", 3.328, 2.962, 23.404], ["Ir", 5.552, 1.405, 23.586], ["Ir", 1.112, 11.701, 23.774], ["Ir", 3.329, 10.14, 23.963], ["Ir", 5.55, 8.578, 24.142]], "upper_crystal": {"fills_the_heights_above_A": 24.221, "vectors_A": [[6.6597, 0.0, 0.0], [0.0, 11.851, 0.0], [2.2199, -1.5593, 0.1801]], "atoms_A": [["Ir", 5.55, 0.78, 18.189]]}}, "run_times": ["r²SCAN relaxation between two leads, in our DFT code (210 atoms): 623 s on 32 vCPUs (Intel Xeon).", "r²SCAN transmission in our DFT code (298 atoms): 386 s on one H100.", "PBEsol transmission in our DFT code (298 atoms): 205 s on one H100.", "LAK transmission in our DFT code (298 atoms): 371 s on one H100.", "PBEsol+SOC transmission in our DFT code (298 atoms): 2,240 s on one H100."]}